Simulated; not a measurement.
{"formula": "Ag3PS3", "space_group": "C2/c", "property": "refractive index and optical absorption", "method": {"name": "r²SCAN by independent particles, moved to HSE06's gap, without excitons, local fields, phonons or spin–orbit coupling", "program": "dft", "known_error": "In our tests on 54 crystals with direct gaps over 1.2 eV, it missed the refractive index measured below the gap by 3% on average, while Abbe numbers were about a quarter too high, and absorption near the edge was often only half the measured."}, "notes": ["The onsets share the error of HSE06's gap. In our tests on 80 compounds of Cu or Ag, HSE06 missed the measured gap by 0.35 eV on average, and was usually too narrow.", "The remaining notes are on the crystal's structure and ground state.", "r²SCAN puts Cu's and Ag's filled d levels too high, so such a compound's gap is typically 0.6 to 1.1 eV too narrow, and can close."], "caution": "The crystal's structure or ground state is in some doubt; see the notes after the results.", "structure": {"cell": {"a": 12.092, "b": 6.002, "c": 17.378, "beta": 109.82}, "sites": [["Ag", "8f", 0.0379, 0.0801, 0.4336], ["Ag", "8f", 0.1181, 0.4177, 0.9329], ["Ag", "8f", 0.1685, -0.004, 0.2124], ["P", "8f", 0.1765, 0.4951, 0.5791], ["S", "8f", 0.0815, 0.418, 0.1556], ["S", "8f", 0.1522, 0.0898, 0.8478], ["S", "8f", 0.1806, 0.14, 0.5807]], "relaxed_in": "r²SCAN", "starting_structure": "a guess, made by putting other elements into another crystal's structure, and relaxing or resizing it with learned potentials"}, "values": {"refractive_index_at_long_wavelengths": 2.57, "electronic_permittivity": 6.62, "refractive_index_at_589_nm": 2.77, "refractive_index_at_589_nm_by_polarisation": {"at 3° from c": 2.74, "along b": 2.78, "nearly perpendicular to the bc plane": 2.8}, "birefringence_at_long_wavelengths": 0.034, "birefringence_at_589_nm": 0.058, "abbe_number": null, "onset_of_direct_absorption_at_1_per_μm_eV": 2.86, "onset_above_band_gap_eV": 0.37, "onset_of_direct_absorption_at_10_per_μm_eV": 3.11, "direct_absorption_at_589_nm_per_μm": 0, "efficiency_of_an_ideal_solar_cell_0.5_μm_thick_by_direct_absorption_percent": 6.5}, "ground_state": {"method": "r²SCAN", "program": "dft", "energy_above_hull_meV_per_atom": 31, "magnetic_order": "none"}, "notes_on_the_results": {"notes": ["Every transition is moved up by 0.64 eV, which makes the least direct gap 2.67 eV, as in HSE06. The band gap in HSE06 is 2.48 eV, and without phonons nothing is absorbed between the two.", "The transition across r²SCAN's least direct gap, at Γ, is weak: its Kane energy 2|p|²/m is 0.25 eV, as a mean over polarisations. The first transition at that point whose mean Kane energy is 1 eV or more lies 0.84 eV higher.", "Some polarisation reaches 1 per μm at 2.70 eV, and at 2.91 eV all of them do, a spread of 0.21 eV. The first polarisation lies along b and the last at 33° from c, 90° apart.", "Up to 10 eV, the mean ε₂, smoothed by 0.1 eV, has a peak of 7.8 at 5.2 eV.", "The mean index rises by 0.2037 from 656 to 486 nm, for an Abbe number of 8.7, which doesn't count, since the crystal absorbs at or near those wavelengths.", "Sunlight (AM1.5G) offers 6.4 mA/cm² above the band gap of 2.48 eV, of which a film 500 nm thick on a mirror, with no reflection at its front, absorbs 3.3 by direct transitions. With only the radiative loss of a perfect absorber with that gap, a film's efficiency would be 6.5%.", "The remaining notes are on the crystal's structure and ground state.", "Learned potentials relaxed some other structures of this formula and put them higher, and DFT didn't calculate them, so one may still be lower."]}, "run_times": {"this_property": ["HSE06 single point with band energies (28 atoms, 15 k-points, bands at 6 k-points): 47 s on 16 vCPUs (AMD EPYC).", "r²SCAN single point with independent-particle optics (28 atoms, 36 k-points, 18-point k-mesh for the optics, 272 bands, k·p interpolation between the k-points): 48 s on 16 vCPUs (Intel Xeon).", "r²SCAN single point with independent-particle optics (28 atoms, 36 k-points, 1 k-point for the optics, 46 empty bands): 21 s on 16 vCPUs (AMD EPYC).", "Together these used 31 vCPU-minutes."]}}